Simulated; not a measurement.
{"formula": "CuNiCrO4", "space_group": "Imma", "property": "magnetic ground state among collinear orders", "method": {"name": "r²SCAN+U (U = 3 eV on Cu, 2.4 eV on Ni and 1 eV on Cr)", "program": "dft", "known_error": "On oxides and halides with a U in our tests, it told rightly whether a magnet has a net moment or is an antiferromagnet in 158 of 184, missed measured ordered moments by 0.3 μB on average, and gave an order to 10 of 11 that really have none. Its competing phases and elements may have used any of our builds. Put on one zero, their energies agreed within 0.13 meV per atom in nine of ten, but about one magnetic run in fifty ended in another state."}, "notes": ["The moments are spins alone, and a site's is that within a sphere whose radius is about 0.4 of its atom's shortest bond.", "A label such as O1 counts that element's sites, in the structure's order.", "The polarisation is averaged over about 0.1 eV."], "caution": "Some of these results are doubtful; see the notes after them.", "structure": {"cell": {"a": 5.893, "b": 5.961, "c": 7.961}, "sites": [["Cu", "4e", 0, 0.25, 0.632], ["Ni", "4a", 0, 0, 0], ["Cr", "4c", 0.25, 0.25, 0.25], ["O", "8h", 0, 0.0339, 0.2574], ["O", "8i", 0.2187, 0.25, 0.0084]], "relaxed_in": "r²SCAN+U (U = 3 eV on Cu, 2.4 eV on Ni and 1 eV on Cr)", "starting_structure": "a calculated one from the Alexandria database"}, "values": {"magnetic_order": "ferrimagnetic", "kind_of_order_is_decided_in_this_method": true, "net_moment_μB_per_formula_unit": 3.0, "magnetisation_T": 0.5, "site_moments_μB": {"Cu": -0.63, "Ni": 1.38, "Cr": 2.18, "O1": -0.05, "O2": -0.15}, "spin_polarisation_at_fermi_level_percent": 100, "whole_band_gap_of_the_insulating_spin_eV": 3.7, "list_of_orders": [{"order": "the ground state's order (spins opposed in none of the Cr–Ni pairs at 2.87 Å, all of the Cu–Ni pairs at 3.21 Å and none of the Cu–Cu pairs at 3.50 Å)", "energy_meV_per_magnetic_atom": -71}, {"order": "spins opposed in none of the Cr–Ni pairs at 2.87 Å, half of the Cu–Ni pairs at 3.21 Å and all of the Cu–Cu pairs at 3.50 Å", "energy_meV_per_magnetic_atom": -34}, {"order": "spins opposed in half of the Cr–Ni pairs at 2.87 Å, half of the Cu–Ni pairs at 3.21 Å and none of the Cu–Cu pairs at 3.50 Å", "energy_meV_per_magnetic_atom": -8.6}, {"order": "parallel spins", "energy_meV_per_magnetic_atom": 0}, {"order": "Cr opposed to Cu and Ni (spins opposed in all of the Cr–Ni pairs at 2.87 Å, none of the Cu–Ni pairs at 3.21 Å and none of the Cu–Cu pairs at 3.50 Å)", "energy_meV_per_magnetic_atom": 39}, {"order": "Cu and Cr opposed to Ni (spins opposed in all of the Cr–Ni pairs at 2.87 Å, all of the Cu–Ni pairs at 3.21 Å and none of the Cu–Cu pairs at 3.50 Å)", "energy_meV_per_magnetic_atom": 52}]}, "ground_state": {"method": "r²SCAN+U", "program": "dft", "energy_above_hull_meV_per_atom": 46}, "notes_on_the_results": {"notes": ["By their coarse meshes of k-points, the list's energies can be several meV off.", "Spins are parallel out to 2.98 Å, and opposed in all of the Cu–Ni pairs at 3.29 Å and in all of the Cr–Cu pairs at 3.38 Å.", "This is the lowest state found from 19 collinear starts. The list's distances and energies, per Cu or Ni or Cr atom, are from rougher runs with fewer k-points, on the structure relaxed from parallel spins. With the two compared states relaxed and with the full k-points, this state lies 80 meV per Cu or Ni or Cr atom below parallel spins. The list leaves out further states, from −5.7 up.", "The electrons with a U may settle in several states, and this is the lowest that a search found in this cell.", "It is a half-metal, with its gap in the minority spin.", "The crystal comes out as a metal with its U, which suits insulators: a U favours moments, and an order of charges or orbitals that would open a gap can be missed."]}}